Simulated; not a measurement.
{"material": "amorphous Ta₈₄Hf₁₆ oxide", "nominal_atomic_percent": {"Hf": 4.68, "O": 70.76, "Ta": 24.56}, "how_its_cells_were_made": "The learned potential PET-MAD-S 1.6 cooled 6 melts of about 98 atoms (starting temperature 4300 to 4500 K) at 95 to 99 K/ps, with its pressure corrected to DFT's, to 45% of their starting temperature, and then to 300 K in a few ps. VASP, in r²SCAN+rVV10 without spin, then relaxed each glass's atoms and volume at 0 K. Springs kept the hot anions from pairing. So fast a quench leaves more disorder than a real glass has, and the composition may really crystallise or unmix.", "cell": "Number 5 of 6. One cell's values scatter about the glass's.", "atoms_in_the_cell": {"Hf": 4, "O": 68, "Ta": 24}, "structure": {"method": "A learned potential's quench, last relaxed in r²SCAN+rVV10 by our DFT code.", "cubic_cell_side_angstrom": 10.972, "positions_angstrom": {"Hf": [[4.8, 8.47, 5.72], [10.82, 0.34, 3.28], [2.04, 9.16, 10.1], [9.42, 1.87, 5.92]], "O": [[4.56, 7.56, 4.03], [4.95, 7.24, 1.45], [8.57, 9.07, 7.29], [9.11, 7.79, 4.47], [7.36, 4.77, 7.99], [2.81, 8.77, 0.82], [0.67, 7.87, 9.01], [0.26, 9.08, 0.31], [2.57, 6.26, 1.85], [2.8, 1.07, 7.19], [3.38, 9.93, 5.3], [4.49, 1.66, 5.05], [1.9, 1.09, 3.84], [0.45, 4.65, 5.3], [3.76, 10.16, 9.43], [5.99, 3.03, 6.56], [0.04, 6.21, 3.1], [9.45, 10.54, 1.79], [10.43, 2.19, 4.04], [7.71, 2.54, 4.71], [9.26, 4.02, 9.85], [0.69, 0.75, 1.43], [7.83, 0.66, 6.6], [0.5, 1.79, 6.19], [1.22, 9.96, 7.15], [6.36, 8.09, 10.46], [6.68, 3.25, 10.74], [4.13, 1.63, 2.28], [0.96, 10.95, 9.67], [7.38, 1.38, 1.51], [0.18, 5.47, 7.9], [1.38, 2.44, 8.92], [6.14, 0.39, 3.85], [6.01, 3.52, 2.48], [5.3, 0.82, 7.18], [6.3, 6.94, 6.23], [8.89, 0.22, 4.13], [9.11, 6.72, 9.15], [9.04, 4.88, 4.27], [9.31, 9.66, 9.81], [5.36, 6.23, 8.47], [4.09, 2.4, 8.86], [3.09, 7.6, 9.24], [1.26, 4.02, 0.23], [6.36, 4.89, 4.89], [4.16, 4.51, 7.05], [3.92, 9.89, 2.76], [8.71, 3.77, 1.81], [5.4, 8.91, 7.74], [8.64, 7.64, 0.77], [6.66, 9.2, 5.26], [9.35, 1.32, 10.56], [2.69, 3.19, 5.6], [9.4, 3.48, 6.97], [2.0, 8.13, 3.77], [0.59, 7.31, 6.1], [9.94, 0.75, 7.82], [2.47, 5.2, 8.89], [0.34, 9.96, 4.6], [7.2, 6.12, 2.47], [6.9, 9.28, 2.22], [2.97, 7.61, 6.62], [1.45, 3.85, 2.89], [3.91, 3.6, 0.23], [0.04, 6.33, 0.34], [8.97, 6.29, 6.5], [6.86, 0.09, 9.12], [5.16, 1.01, 10.89]], "Ta": [[2.46, 3.63, 9.86], [1.16, 3.09, 4.57], [10.27, 6.15, 4.86], [6.78, 7.64, 1.35], [1.03, 5.36, 1.71], [8.44, 2.95, 0.2], [10.57, 10.93, 0.17], [3.46, 7.98, 2.48], [7.39, 4.49, 3.4], [9.99, 7.66, 10.49], [4.03, 2.57, 6.82], [5.24, 2.58, 1.02], [7.67, 10.96, 2.69], [1.65, 6.7, 7.9], [1.63, 8.91, 5.48], [4.96, 0.57, 9.08], [6.44, 1.39, 5.51], [3.68, 0.5, 3.68], [7.93, 7.96, 5.89], [1.08, 0.79, 7.77], [5.96, 5.07, 6.83], [8.51, 10.59, 8.37], [9.29, 5.0, 8.15], [5.01, 7.84, 9.15]]}}, "density": {"method": "The volume that VASP's r²SCAN+rVV10 gave after the learned potential's quench.", "known_error": "It was 4% from the measured density (root mean square) in 45 oxide glasses and dense films.", "g_per_cm3": 7.72}, "thermal_conductivity": {"method": "Calculated by the harmonic theory of Allen and Feldman, in r²SCAN+rVV10 without spin, by our plane-wave PAW DFT code. That relaxed the cell's atoms again at its volume, to 0.003 eV/Å, and found its force constants by perturbation theory, at 500 eV and Γ. They were interpolated to 4×4×4 wavevectors, with the long-ranged forces of the Born charges. A mode's diffusivity sums its couplings to the others by the heat flux, and we gave that sum's delta function a Gaussian's standard deviation of 1.1 meV, which is four spacings of the lower half of the modes. The modes have Bose–Einstein statistics, and the structure is frozen at every temperature. Anharmonicity, the long free paths of sound waves, any electrons' heat and a film's interfaces are left out.", "known_error": "It usually reads low, and it failed its check on films. For about 55 bulk oxide glasses at room temperature, it gave a median 0.8 of the measured value, and 0.65 to 1.1 for eight in ten. About a quarter of those were measured as diffusivities, which we multiplied by our own heat capacities. For 19 oxide and nitride films the median was 0.8 too, but that range was 0.5 to 1.6, and it predicted the changes between one laboratory's films no better than assuming none. In–Zn and In–Ga–Zn oxides read 0.45 to 0.75, and no oxide of Hf or Zr could be checked. Other temperatures are nearly unchecked, and the cold values can be much lower still, as Si₃N₄'s was at 100 K.", "at_300_k_w_per_m_k": 0.721, "along_x_y_and_z_at_300_k_w_per_m_k": [0.749, 0.651, 0.763], "by_temperature_w_per_m_k": {"100 K": 0.384, "150 K": 0.514, "200 K": 0.606, "250 K": 0.672, "300 K": 0.721, "400 K": 0.785, "500 K": 0.823, "600 K": 0.847}}, "dielectric_response": {"method": "Perturbation theory in r²SCAN+rVV10 by our DFT code, on a shifted 2×2×2 mesh, with the ions' part from the harmonic modes at Γ. One soft mode can dominate that part in a cell.", "known_error": "These weren't themselves checked against measurements. In 356 oxide cells both constants were a median 2% above those of a method in VASP, whose static constant erred by about 25% against measured oxides. That one was 1.6 to 1.8 times too high for five of nine films with much La or Zr, and only 0.4 to 0.6 of the four highest measured constants, those of Nb₂O₅, SrTa₂O₆, LaLuO₃ and a bismuth borate.", "electronic_dielectric_constant": 4.38, "static_dielectric_constant": 20.7, "mean_born_charges_e": {"Hf": 5.04, "O": -2.56, "Ta": 6.43}}, "run_times": ["r²SCAN+rVV10 relaxation, perturbation theory with a field and Allen–Feldman sums in our DFT code (96 atoms): 705 s on 16 vCPUs (AMD EPYC)."]}